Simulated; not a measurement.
{"formula": "Sr4PtO6", "space_group": "R-3c", "property": "refractive index and optical absorption", "method": {"name": "r²SCAN by independent particles, moved to HSE06's gap, without excitons, local fields, phonons or spin–orbit coupling", "program": "dft", "known_error": "In our tests on 54 crystals with direct gaps over 1.2 eV, it missed the refractive index measured below the gap by 3% on average, while Abbe numbers were about a quarter too high, and absorption near the edge was often only half the measured."}, "notes": ["If p, d or f levels of Pt form a band edge, spin–orbit coupling mixes them, which can brighten a weak or forbidden transition, though not one that parity forbids.", "If this gap lies between the filled and the empty d levels of Pt, excitations within that shell can absorb light far below it.", "The onsets share the error of HSE06's gap. We have no test on such crystals, and in our tests on nine compounds of Pd, Pt or Ir without moments, none an oxide, fluoride or chloride, HSE06 missed the measured gap by 0.3 eV on average, either way.", "The remaining notes are on the crystal's structure and ground state.", "In our tests on compounds of Rh, Ir, Pd, Pt or Au with oxygen or a halogen, the gap in r²SCAN was typically 30 to 50% narrower than HSE06's, which may itself be too wide."], "values": {"refractive_index_at_long_wavelengths": 2.03, "electronic_permittivity": 4.12, "refractive_index_at_589_nm": 2.08, "refractive_index_at_589_nm_by_polarisation": {"across c": 2.07, "along c": 2.1}, "birefringence_at_long_wavelengths": 0.033, "birefringence_at_589_nm": 0.036, "abbe_number": 27, "onset_of_direct_absorption_at_1_per_μm_eV": 4.14, "onset_above_band_gap_eV": 0.18, "onset_of_direct_absorption_at_10_per_μm_eV": 4.44, "direct_absorption_at_589_nm_per_μm": 0, "efficiency_of_an_ideal_solar_cell_0.5_μm_thick_by_direct_absorption_percent": 0.0}, "structure": {"cell": {"a": 9.748, "c": 11.912}, "sites": [["Sr", "6a", 0, 0, 0.25], ["Sr", "18e", 0.3679, 0, 0.25], ["Pt", "6b", 0, 0, 0], ["O", "36f", 0.0273, 0.1852, 0.4]], "relaxed_in": "r²SCAN", "starting_structure": "a measured one from the Crystallography Open Database"}, "ground_state": {"method": "r²SCAN", "program": "dft", "energy_above_hull_meV_per_atom": 0, "magnetic_order": "none"}, "notes_on_the_results": {"notes": ["Every transition is moved up by 1.30 eV, which makes the least direct gap 3.96 eV, as in HSE06. That is also its band gap.", "The transition across r²SCAN's least direct gap, at Γ, is forbidden or nearly so: its Kane energy 2|p|²/m is under 0.01 eV. The first transition at that point whose mean Kane energy is 1 eV or more lies 1.37 eV higher.", "The polarisations' onsets lie close together: their spread, from where one reaches 1 per μm to where all do, is 0.04 eV.", "Up to 11 eV, the mean ε₂, smoothed, has peaks of 1.1 at 4.6 eV, 5.6 at 5.8 eV and 8.5 at 7.3 eV."]}, "run_times": {"this_property": ["HSE06 single point with band energies (22 atoms, 32 k-points, bands at 1 k-point): 54 s on 16 vCPUs (AMD EPYC).", "r²SCAN single point with independent-particle optics, 2 runs (22 atoms, 54 k-points): 14 s (1 k-point for the optics, 86 empty bands) and 7.9 min (119 empty bands) on 4 vCPUs (AMD EPYC).", "Together these used 47 vCPU-minutes."]}}